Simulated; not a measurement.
{"series": "Core levels after adsorption of light diatomic gases on bare Ir(111)", "what_changes": "the molecule", "about": "These values are gathered from the members' own records, and the series may have further members that aren't given here. A pair of members is compared in the methods that have both. The methods disagree on it if two put it in opposite orders, each by more than any stated margin, and it's otherwise too close to tell if one is within that margin. Signs are counted likewise. A percentage is null where the mean size is within the margin. Agreement between methods doesn't show that they're right.", "quantities": [{"quantity": "N 1s binding energy from the Fermi level, in eV", "methods_and_checks": ["Plane-wave PAW DFT in VASP 6.6.1, as the difference of total energies with and without a core hole, corrected on a surface for the hole's periodic images. Each functional takes the same structure, which r²SCAN+rVV10 in our DFT code relaxed, mostly from a learned potential's proposal. Each element's binding energies are tied to one measured line, so the functionals' agreement on their size shows little, and it's their changes between members that test them. The runs have a frozen core, and on our test molecules r²SCAN's 2p shifts of Al, Si, P and S were on average 6 to 7% larger than all-electron PySCF's, by up to 0.6 eV, and some metals' were off by as large a share or more. A small shift whose initial- and final-state parts nearly cancel can be off by a larger one. A member with unlike atoms of an element gives the sort that its note names. Unless the quantity names an element, that atom can be of another element from one member to the next, as the one that binds comes first. Outside metals each face has its own zero, its vacuum level, so a change of binding energy between faces includes that of their potentials, and spectra wouldn't show it as it stands. Members can differ in their site and coverage, and their own records have the known errors."], "members": [{"member": "N2", "note": "1s of N in N2, bonded to N, and to Ir of the surface", "r²SCAN": 400.66, "RPBE": 400.45, "PBEsol": 400.61}, {"member": "NO", "note": "1s of N in NO, bonded to O, and to 3 Ir of the surface", "r²SCAN": 400.53, "RPBE": 400.54, "PBEsol": 400.76}], "agreement": {"margin": 0.1, "all methods": {"on_each_member's_sign": {"agree": 2, "disagree": 0}, "on_each_pair's_order": {"agree": 0, "disagree": 1}}, "RPBE against r²SCAN": {"on_each_member's_sign": {"agree": 2, "disagree": 0}, "on_each_pair's_order": {"agree": 0, "disagree": 0, "too_close_to_tell": 1}, "mean_difference": -0.1, "mean_absolute_difference_as_percent_of_the_mean_size": 0.0, "mean_absolute_difference_in_changes_between_members_as_percent_of_their_mean_size": 169.2}, "PBEsol against r²SCAN": {"on_each_member's_sign": {"agree": 2, "disagree": 0}, "on_each_pair's_order": {"agree": 0, "disagree": 1}, "mean_difference": 0.09, "mean_absolute_difference_as_percent_of_the_mean_size": 0.0, "mean_absolute_difference_in_changes_between_members_as_percent_of_their_mean_size": 215.4}}}, {"quantity": "shift of the named atom's line from the free molecule's, in eV", "methods_and_checks": ["Plane-wave PAW DFT in VASP 6.6.1, as the difference of total energies with and without a core hole, corrected on a surface for the hole's periodic images. Each functional takes the same structure, which r²SCAN+rVV10 in our DFT code relaxed, mostly from a learned potential's proposal. Each element's binding energies are tied to one measured line, so the functionals' agreement on their size shows little, and it's their changes between members that test them. The runs have a frozen core, and on our test molecules r²SCAN's 2p shifts of Al, Si, P and S were on average 6 to 7% larger than all-electron PySCF's, by up to 0.6 eV, and some metals' were off by as large a share or more. A small shift whose initial- and final-state parts nearly cancel can be off by a larger one. A member with unlike atoms of an element gives the sort that its note names. Unless the quantity names an element, that atom can be of another element from one member to the next, as the one that binds comes first. Outside metals each face has its own zero, its vacuum level, so a change of binding energy between faces includes that of their potentials, and spectra wouldn't show it as it stands. Members can differ in their site and coverage, and their own records have the known errors."], "members": [{"member": "N2", "note": "1s of N in N2, bonded to N, and to Ir of the surface; counted from free N2's N bonded to N", "r²SCAN": -3.66, "RPBE": -3.88, "PBEsol": -3.63}, {"member": "CO", "note": "1s of C in CO, bonded to O, and to Ir of the surface; counted from free CO's C bonded to O", "r²SCAN": -4.66, "RPBE": -4.82, "PBEsol": -4.61}], "agreement": {"margin": 0.1, "all methods": {"on_each_member's_sign": {"agree": 2, "disagree": 0}, "on_each_pair's_order": {"agree": 1, "disagree": 0}}, "RPBE against r²SCAN": {"on_each_member's_sign": {"agree": 2, "disagree": 0}, "on_each_pair's_order": {"agree": 1, "disagree": 0}, "mean_difference": -0.19, "mean_absolute_difference_as_percent_of_the_mean_size": 4.6, "mean_absolute_difference_in_changes_between_members_as_percent_of_their_mean_size": 6.0}, "PBEsol against r²SCAN": {"on_each_member's_sign": {"agree": 2, "disagree": 0}, "on_each_pair's_order": {"agree": 1, "disagree": 0}, "mean_difference": 0.04, "mean_absolute_difference_as_percent_of_the_mean_size": 1.0, "mean_absolute_difference_in_changes_between_members_as_percent_of_their_mean_size": 2.0}}}, {"quantity": "shift from the substrate's own line, of a surface atom that the species has changed, in eV", "methods_and_checks": ["Plane-wave PAW DFT in VASP 6.6.1, as the difference of total energies with and without a core hole, corrected on a surface for the hole's periodic images. Each functional takes the same structure, which r²SCAN+rVV10 in our DFT code relaxed, mostly from a learned potential's proposal. Each element's binding energies are tied to one measured line, so the functionals' agreement on their size shows little, and it's their changes between members that test them. The runs have a frozen core, and on our test molecules r²SCAN's 2p shifts of Al, Si, P and S were on average 6 to 7% larger than all-electron PySCF's, by up to 0.6 eV, and some metals' were off by as large a share or more. A small shift whose initial- and final-state parts nearly cancel can be off by a larger one. A member with unlike atoms of an element gives the sort that its note names. Unless the quantity names an element, that atom can be of another element from one member to the next, as the one that binds comes first. Outside metals each face has its own zero, its vacuum level, so a change of binding energy between faces includes that of their potentials, and spectra wouldn't show it as it stands. Members can differ in their site and coverage, and their own records have the known errors."], "members": [{"member": "N2", "note": "4f7/2 of surface Ir bonded to 9 Ir, and to N of the species", "r²SCAN": 0.13, "RPBE": 0.12, "PBEsol": 0.12}, {"member": "CO", "note": "4f7/2 of surface Ir bonded to 9 Ir, and to C of the species", "r²SCAN": 0.27, "RPBE": 0.23, "PBEsol": 0.2}, {"member": "NO", "note": "4f7/2 of surface Ir bonded to 9 Ir, and to N of the species", "r²SCAN": -0.29, "RPBE": -0.28, "PBEsol": -0.27}, {"member": "O2", "note": "4f7/2 of surface Ir bonded to 9 Ir, and to O of the species", "r²SCAN": 0.03, "RPBE": 0.03, "PBEsol": 0.03}], "agreement": {"margin": 0.1, "all methods": {"on_each_member's_sign": {"agree": 3, "disagree": 0, "too_close_to_tell": 1}, "on_each_pair's_order": {"agree": 4, "disagree": 0, "too_close_to_tell": 2}}, "RPBE against r²SCAN": {"on_each_member's_sign": {"agree": 3, "disagree": 0, "too_close_to_tell": 1}, "on_each_pair's_order": {"agree": 5, "disagree": 0, "too_close_to_tell": 1}, "mean_difference": -0.01, "mean_absolute_difference_as_percent_of_the_mean_size": 8.3, "mean_absolute_difference_in_changes_between_members_as_percent_of_their_mean_size": 9.0}, "PBEsol against r²SCAN": {"on_each_member's_sign": {"agree": 3, "disagree": 0, "too_close_to_tell": 1}, "on_each_pair's_order": {"agree": 4, "disagree": 0, "too_close_to_tell": 2}, "mean_difference": -0.015, "mean_absolute_difference_as_percent_of_the_mean_size": 13.9, "mean_absolute_difference_in_changes_between_members_as_percent_of_their_mean_size": 15.7}}}, {"quantity": "O 1s binding energy from the Fermi level, in eV", "methods_and_checks": ["Plane-wave PAW DFT in VASP 6.6.1, as the difference of total energies with and without a core hole, corrected on a surface for the hole's periodic images. Each functional takes the same structure, which r²SCAN+rVV10 in our DFT code relaxed, mostly from a learned potential's proposal. Each element's binding energies are tied to one measured line, so the functionals' agreement on their size shows little, and it's their changes between members that test them. The runs have a frozen core, and on our test molecules r²SCAN's 2p shifts of Al, Si, P and S were on average 6 to 7% larger than all-electron PySCF's, by up to 0.6 eV, and some metals' were off by as large a share or more. A small shift whose initial- and final-state parts nearly cancel can be off by a larger one. A member with unlike atoms of an element gives the sort that its note names. Unless the quantity names an element, that atom can be of another element from one member to the next, as the one that binds comes first. Outside metals each face has its own zero, its vacuum level, so a change of binding energy between faces includes that of their potentials, and spectra wouldn't show it as it stands. Members can differ in their site and coverage, and their own records have the known errors."], "members": [{"member": "CO", "note": "1s of O in CO, bonded to C", "r²SCAN": 532.08, "RPBE": 532.05, "PBEsol": 532.11}, {"member": "NO", "note": "1s of O in NO, bonded to N", "r²SCAN": 530.45, "RPBE": 530.54, "PBEsol": 530.65}, {"member": "O2", "note": "1s of O in O2, bonded to O, and to Ir of the surface", "r²SCAN": 530.69, "RPBE": 530.84, "PBEsol": 531.03}], "agreement": {"margin": 0.1, "all methods": {"on_each_member's_sign": {"agree": 3, "disagree": 0}, "on_each_pair's_order": {"agree": 3, "disagree": 0}}, "RPBE against r²SCAN": {"on_each_member's_sign": {"agree": 3, "disagree": 0}, "on_each_pair's_order": {"agree": 3, "disagree": 0}, "mean_difference": 0.07, "mean_absolute_difference_as_percent_of_the_mean_size": 0.0, "mean_absolute_difference_in_changes_between_members_as_percent_of_their_mean_size": 11.0}, "PBEsol against r²SCAN": {"on_each_member's_sign": {"agree": 3, "disagree": 0}, "on_each_pair's_order": {"agree": 3, "disagree": 0}, "mean_difference": 0.19, "mean_absolute_difference_as_percent_of_the_mean_size": 0.0, "mean_absolute_difference_in_changes_between_members_as_percent_of_their_mean_size": 19.0}}}]}